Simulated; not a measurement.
{"formula": "Ti4RhIn3", "space_group": "P4/mmm", "property": "plasma frequency and Fermi velocity", "method": {"name": "r²SCAN", "program": "The DFT code and BoltzTraP2 26.3.1", "known_error": "In our tests on 28 metals, its plasma frequencies missed the measured ones by 13% in the median and were mostly too high, most of all in the magnets Fe and FeSn, at 1.7 and 2.6 times the measured."}, "notes": ["BoltzTraP2 interpolated the bands from 366 irreducible k-points. The sums over the Fermi surface are at 300 K, without spin–orbit coupling. The plasma frequency is Drude's, unscreened. All electrons are taken to have one mean free path λ, which isn't calculated. Correlations that make electrons heavier are left out.", "These are the figures of the magnetic order that is given, and can change much with that order.", "The remaining notes are on the crystal's structure and ground state.", "r²SCAN can give a metal moments that are too large, or that the real one lacks, and can choose the wrong order."], "structure": {"cell": {"a": 2.947, "c": 16.579}, "sites": [["Ti", "2g", 0, 0, 0.1023], ["Ti", "2g", 0, 0, 0.3699], ["Rh", "1c", 0.5, 0.5, 0], ["In", "1d", 0.5, 0.5, 0.5], ["In", "2h", 0.5, 0.5, 0.238]], "relaxed_in": "r²SCAN", "starting_structure": "a calculated one from the Alexandria database"}, "values": {"plasma_frequency_eV": 2.93, "rms_fermi_velocity_1e5_m_per_s": 2.63, "resistivity_times_mean_free_path_1e-16_ohm_m2": 17.2, "lowest_plasma_frequency_eV": 1.61, "highest_plasma_frequency_eV": 3.4, "resistivity_times_mean_free_path_along_best_axis_1e-16_ohm_m2": 12.6, "resistivity_times_mean_free_path_along_worst_axis_1e-16_ohm_m2": 61.7}, "ground_state": {"method": "r²SCAN", "program": "dft", "energy_above_hull_meV_per_atom": 33, "magnetic_order": "antiferromagnetic"}, "notes_on_the_results": {"notes": ["The plasma frequency is 3.40 eV in the ab plane and 1.61 along c, with a root mean square of 2.93. On their own k-mesh, these sums have 0.86 states per eV and atom at the Fermi level.", "The resistivity times λ is 12.6 × 10⁻¹⁶ Ω m² in the ab plane and 61.7 along c, with a harmonic mean of 17.2."]}, "run_times": {"this_property": ["r²SCAN single point with band energies, 5 runs (8 atoms, 576 k-points, spin-polarised): from 22 s (bands at 63 k-points) to 46 s (bands at 320 k-points) on 16 vCPUs (AMD EPYC), summing to 2.9 min.", "BoltzTraP2, band interpolation and Boltzmann transport, 3 runs (8 atoms, 12 bands): from 3 s (63 irreducible k-points) to 6 s (366 irreducible k-points) on 4 vCPUs (AMD EPYC), summing to 13 s.", "Together these used 46 vCPU-minutes."]}}